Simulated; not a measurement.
{"formula": "SiC", "space_group": "F-43m", "property": "point defect", "of": {"defect": "Ge on Si's site"}, "method": {"name": "DD-RSH-CAM supercell at one k-point, with the atoms relaxed from where r²SCAN left them after a search in PBEsol, and corrected for its size, with r²SCAN's changes of energy in a larger supercell of 144 atoms", "program": "VASP 6.6.1, with our DFT code for the band gap and the permittivities, and pydefect 0.10.1 for the correction", "known_error": "This sort of defect wasn't checked systematically, but donors' levels deeper than 0.1 eV were 0.4 eV from measured ones on average, and anion vacancies' 0.2 eV; those tests had no larger supercell and no relaxation in the hybrid. This method failed a later check on impurities of many sorts, though it would have passed without the cases in Ge. It missed 6 of 24 measured levels, and we allowed at most a fifth. With each missed one put at a band edge, it was off by 19% of the gap on average, and a guess of mid-gap by 28%. That leaves out 82 more, which it hadn't settled or hadn't been run for. Of the 17 in hosts other than Ge it missed 3, and was off by 14%, against that guess's 25%."}, "notes": ["VASP then relaxed the perfect cell and one of the defect's structures in DD-RSH-CAM, on the same lattice. The perfect cell's atoms hardly moved. The valence-band top is the perfect cell's highest level, moved by r²SCAN's step from its k-point to the true top, and the gap of 2.5 eV is DD-RSH-CAM's by our DFT code. DD-RSH-CAM's share of exact exchange falls from 100% at short range to 15% at long range, which is the inverse of the crystal's electronic permittivity, and is half way between at 0.3 Å.", "An electron that might trap itself beside it wasn't sought. Only the nearest neighbours are listed, so longer bonds may be left out.", "The remaining notes are on the crystal's structure and ground state.", "The gap in r²SCAN is typically 20 to 30% too narrow, by our tests."], "structure": {"cell": {"a": 4.356}, "sites": [["Si", "4a", 0, 0, 0], ["C", "4c", 0.25, 0.25, 0.25]], "relaxed_in": "r²SCAN", "starting_structure": "a measured one from the Crystallography Open Database"}, "values": {"host_band_gap_eV": 2.46, "stable_charges": [0], "transition_levels": []}, "ground_state": {"method": "r²SCAN", "program": "our DFT code", "energy_above_hull_meV_per_atom": 0, "magnetic_order": "none"}, "notes_on_the_results": {"notes": ["Charges from +2 to −2 were calculated, in a supercell of 72 atoms whose images lie 9.7 Å apart. There, at one mean-value k-point, away from Γ, VASP relaxed 14 defect structures with PBEsol, and then, with r²SCAN, the best at each charge that the defect held. A relaxation stops, often at its first step in the second functional, once it is predicted to gain under 4 meV more in the first or 8 meV in the second, and that gain is counted. One that runs out of steps may have up to 50 meV left. The size correction (after Kumagai and Oba) uses a static permittivity of 9.8.", "With r²SCAN, VASP also relaxed the states that are stable or nearly so in a larger supercell, of 144 atoms whose images lie 12.7 Å apart, and corrected them likewise. That changed their energies by 0.00 eV at 0. DD-RSH-CAM wasn't run in that cell, and its energies at those charges are given the same changes.", "The defect is neutral at every Fermi level, with no level found in the gap. No positive state was found to be stable in the gap. No negative state was found to be stable in the gap.", "Counting from the valence-band top, the study from r²SCAN's energies, in HSE06's gap of 2.2 eV, has no level in the gap.", "At a charge of 0, it has 4 C at 1.95 Å, where Si had 4 C at 1.89 Å.", "The defect's own relaxation in DD-RSH-CAM gained 0.01 eV at 0.", "The functionals r²SCAN, HSE06 and DD-RSH-CAM agree that this defect stays neutral, with no donor or acceptor level. These results aren't independent: each hybrid starts from r²SCAN's structures and spins and tries no other charge, and r²SCAN takes HSE06's band edges.", "Across a series of dopants on Si's site in this crystal, r²SCAN, HSE06 and DD-RSH-CAM mostly agree on the trend of the levels that all three give as values. Among 16 dopants, 63 pairs of those levels have the same charges and lie at least 5% of the gap apart in some functional, and all three put 58 of these pairs in the same order. That leaves out any level that one of them doesn't settle, on which they may agree less. On whether a dopant can turn positive, negative, both or neither anywhere in the gap, they agree for 14 of the 20 whose stable charges all three give."]}, "run_times": {"this_property": ["Our DFT code, r²SCAN DFPT permittivity and Born charges with their ground state (2 atoms, 432 k-points, further k-points of its own for the field's response): 5 s on 4 vCPUs (Intel Xeon Platinum 8488C).", "Our DFT code, RPA@r²SCAN dielectric matrix at one q-point with its ground state (2 atoms, 16 k-points, 186 empty bands, 150 eV screening cutoff): 2 s on 4 vCPUs (Intel Xeon).", "Our DFT code, DD-RSH-CAM single point (2 atoms, 432 k-points): 3 s on 16 vCPUs (AMD EPYC).", "Our DFT code, DD-RSH-CAM's screened stand-in single point with band energies (2 atoms, 432 k-points, bands at 1 k-point): 5 s on 16 vCPUs (AMD EPYC).", "Our DFT code, r²SCAN single point (2 atoms, 432 k-points): 3 s on 4 vCPUs (AMD EPYC).", "Our DFT code, HSE06 single point with band energies (2 atoms, 432 k-points, bands at 1 k-point): 4 s on 16 vCPUs (AMD EPYC).", "Our DFT code, r²SCAN single point with band energies (2 atoms, 10×10×10 k-mesh, bands at 4 k-points): 3 s on 4 vCPUs (AMD EPYC).", "Our DFT code, r²SCAN DFPT Γ-point phonons, permittivity and Born charges with their ground state (2 atoms, 432 k-points, further k-points of its own for the field's response): 5 s on 4 vCPUs (AMD EPYC).", "pydefect, finite-size charge corrections, 11 runs: 1 to 3 s each on 4 vCPUs (AMD EPYC), summing to 19 s.", "Its runs, timed or not, include those on the perfect crystal, and the semilocal search for the defect's structures."]}}